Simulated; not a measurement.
{"formula": "Zr2Pd3Zn", "space_group": "P4mm", "property": "relaxed structure and formation energy", "method": {"name": "r²SCAN", "program": "dft", "known_error": "On alloys and other crystals with few anions or none in our tests, it missed measured formation enthalpies by 0.05 eV per atom and volumes by 1.5% on average. Its competing phases and elements may have used any of our builds. Put on one zero, their energies agreed within 0.13 meV per atom in nine of ten, but about one magnetic run in fifty ended in another state."}, "notes": ["A learned potential took the relaxation's first steps, and DFT finished it. No distortion of lower symmetry was looked for, except any that an order of spins or orbitals brings, so the crystal may be unstable against one.", "The hull is built from a list of measured and predicted phases of these elements, in the same method. Most of those were relaxed by a learned potential and then loosely by DFT, which in a few left the potential's cell as it was.", "In our tests the cohesive energies of 22 transition metals missed by 0.4 eV per atom on average, and a compound carries its elements' errors in proportion.", "The states at the Fermi level are averaged over about 0.1 eV.", "A label such as Zr1 counts that element's sites, in the structure's order.", "The formation energy is relative to ω-Zr (lower in r²SCAN than its usual form), fcc Pd (ferromagnetic in r²SCAN, unlike the real metal; the moments lower that metal by about 10 meV per Pd atom) and hcp Zn.", "Our list of phases has no other structure of this formula, so none was compared."], "structure": {"cell": {"a": 3.464, "c": 8.568}, "sites": [["Zr", "1a", 0, 0, 0], ["Zr", "1b", 0.5, 0.5, 0.485], ["Pd", "1a", 0, 0, 0.3316], ["Pd", "1a", 0, 0, 0.672], ["Pd", "1b", 0.5, 0.5, 0.1458], ["Zn", "1b", 0.5, 0.5, 0.8172]], "relaxed_in": "r²SCAN", "before_relaxation": {"source": "a calculated one from the Open Quantum Materials Database", "space_group": "P4mm", "cell": {"a": 3.49, "c": 8.633}, "sites": [["Zr", "1a", 0, 0, 0], ["Zr", "1b", 0.5, 0.5, 0.4863], ["Pd", "1a", 0, 0, 0.3324], ["Pd", "1a", 0, 0, 0.6716], ["Pd", "1b", 0.5, 0.5, 0.1471], ["Zn", "1b", 0.5, 0.5, 0.8186]]}}, "values": {"formation_energy_eV_per_atom": -0.705, "energy_above_hull_meV_per_atom": 0, "cohesive_energy_eV_per_atom": 4.9, "band_gap_eV": 0.0, "states_at_fermi_level_per_eV_per_atom": 0.49, "unenhanced_sommerfeld_coefficient_mJ_per_K2_per_mol_of_atoms": 1.15, "density_g_per_cm3": 9.16, "volume_Å3_per_atom": 17.14, "magnetic_order": "none", "dimensions_of_bonding": 3, "is_polar": true, "nearest_neighbours_Å": {"Pd–Zn": 2.75, "Zr–Pd": 2.75}, "neighbours": {"Zr1": "6 Pd (4 at 2.75, 1 at 2.81 and 1 at 2.84 Å), 4 Zn at 2.91 Å and 4 Zr at 3.46 Å", "Zr2": "9 Pd (4 at 2.78, 1 at 2.91 and 4 at 2.93 Å), 1 Zn at 2.85 Å and 4 Zr at 3.46 Å", "Pd1": "5 Zr (4 at 2.78 and 1 at 2.84 Å) and 5 Pd at 2.92 Å", "Pd2": "4 Zn at 2.75 Å, 5 Zr (1 at 2.81 and 4 at 2.93 Å) and 1 Pd at 2.92 Å", "Pd3": "5 Zr (4 at 2.75 and 1 at 2.91 Å), 1 Zn at 2.81 Å and 4 Pd at 2.92 Å", "Zn": "5 Pd (4 at 2.75 and 1 at 2.81 Å) and 5 Zr (1 at 2.85 and 4 at 2.91 Å)"}, "shortest_distances_of_other_pairs_Å": {"Zn–Zn": 3.46}, "lowest_mixture_of_other_formulas": [{"formula": "Zr7Pd10", "space_group": "Cmce", "share_of_atoms": 0.405, "formation_energy_eV_per_atom": -0.75, "structure_is_by_analogy": true}, {"formula": "ZrPd2Zn", "space_group": "Pmmn", "share_of_atoms": 0.381, "formation_energy_eV_per_atom": -0.7, "structure_is_from": "OQMD"}, {"formula": "ZrPdZn", "space_group": "P-62m", "share_of_atoms": 0.214, "formation_energy_eV_per_atom": -0.6, "structure_is_from": "our own calculations"}], "energy_above_that_mixture_meV_per_atom": -6}, "notes_on_the_results": {"notes": ["The relaxed crystal is itself among the listed phases, one from OQMD.", "No lower state came from starting with parallel or opposed spins."]}, "run_times": {"relaxation_and_ground_state": ["The learned potential PET-MAD, first guess at the structure, which DFT may not use (6 atoms): 9 s on 4 vCPUs (Intel Xeon).", "r²SCAN single point, 12 runs: from 6 s (6 atoms, 300 k-points, light settings) to 41 s (12 atoms, 144 k-points, spin-polarised, light settings) on 4 vCPUs (AMD EPYC), summing to 3.4 min.", "r²SCAN relaxation (6 atoms, 384 k-points, 5 steps): 17 s on 4 vCPUs (AMD EPYC).", "r²SCAN relaxation (6 atoms, 784 k-points, 4 steps): 11 s on 16 vCPUs (AMD EPYC).", "r²SCAN single point with band energies (6 atoms, 432 k-points, bands at 205 k-points): 31 s on 4 vCPUs (AMD EPYC).", "Together these used 20 vCPU-minutes."]}}